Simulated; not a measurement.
{"material": "amorphous Zr₅₂Al₂₄Si₁₉Hf₅ oxynitride with 36% N", "nominal_atomic_percent": {"Al": 9.25, "Hf": 1.93, "N": 22.12, "O": 39.32, "Si": 7.33, "Zr": 20.05}, "how_its_cells_were_made": "The learned potential PET-MAD-S 1.6 cooled 6 melts of about 100 atoms (starting temperature 3600 to 4200 K) at 79 to 93 K/ps, with its pressure corrected to DFT's, to 45% of their starting temperature, and then to 300 K in a few ps. VASP, in r²SCAN+rVV10 without spin, then relaxed each glass's atoms and volume at 0 K. Springs kept the hot anions from pairing. So fast a quench leaves more disorder than a real glass has, and the composition may really crystallise or unmix.", "cells": 6, "density": {"method": "The volume that VASP's r²SCAN+rVV10 gave after the learned potential's quench.", "known_error": "It was 4% from the measured density (root mean square) in 45 oxide glasses and dense films.", "g_per_cm3": 4.9}, "thermal_conductivity": {"method": "Calculated by the harmonic theory of Allen and Feldman, in r²SCAN+rVV10 without spin, by our plane-wave PAW DFT code. That relaxed each cell's atoms again at its volume, to 0.003 eV/Å, and found its force constants by perturbation theory, at 500 eV and Γ. They were interpolated to 4×4×4 wavevectors, with the long-ranged forces of the Born charges. A mode's diffusivity sums its couplings to the others by the heat flux, and we gave that sum's delta function a Gaussian's standard deviation of 1.3 to 1.4 meV, which is four spacings of the lower half of the modes. The modes have Bose–Einstein statistics, and the structure is frozen at every temperature. Anharmonicity, the long free paths of sound waves, any electrons' heat and a film's interfaces are left out.", "known_error": "It usually reads low, and it failed its check on films. For about 55 bulk oxide glasses at room temperature, it gave a median 0.8 of the measured value, and 0.65 to 1.1 for eight in ten. About a quarter of those were measured as diffusivities, which we multiplied by our own heat capacities. For 19 oxide and nitride films the median was 0.8 too, but that range was 0.5 to 1.6, and it predicted the changes between one laboratory's films no better than assuming none. In–Zn and In–Ga–Zn oxides read 0.45 to 0.75, and no oxide of Hf or Zr could be checked. Other temperatures are nearly unchecked, and the cold values can be much lower still, as Si₃N₄'s was at 100 K.", "numerical_tests": "In tests on three to fourteen oxide cells each, other k-points, a higher cutoff or HSE06 moved the value at 300 K by under 2%. Twice the atoms moved Al₂O₃'s by 2%, and SiO₂'s by −1 ± 8%. VASP's force constants, with our own sum, agreed within 3% in two cells.", "at_300_k_w_per_m_k": 0.937, "its_standard_error_over_the_cells": 0.01, "by_cell_at_300_k_w_per_m_k": {"1": 0.951, "2": 0.928, "3": 0.99, "4": 0.904, "5": 0.906, "6": 0.941}, "thermal_diffusivity_at_300_k_mm2_per_s": 0.396, "by_temperature_w_per_m_k": {"100 K": 0.42, "150 K": 0.612, "200 K": 0.755, "250 K": 0.86, "300 K": 0.937, "400 K": 1.03, "500 K": 1.09, "600 K": 1.13}}, "minimum_thermal_conductivity": {"method": "Cahill and Pohl's formula, for comparison, with the speeds of sound from Voigt's averages of VASP's r²SCAN+rVV10 elastic constants. For those a learned potential proposed how the ions follow a strain.", "known_error": "For about 75 oxides and nitrides, the value at 300 K was a median 1.0 times the measured one, and 0.7 to 1.6 for eight in ten. Such cells' Young's moduli average about a fifth under the measured ones, so the speeds are probably a tenth low.", "longitudinal_and_transverse_speeds_km_per_s": [6.61, 3.56], "at_300_k_w_per_m_k": 1.2, "at_high_temperature_w_per_m_k": 1.4}, "thermodynamics": {"method": "Our harmonic sums over the same r²SCAN+rVV10 modes of our DFT code, at constant volume.", "known_error": "They weren't checked against measurements. They leave out anharmonicity, expansion, the glass transition and the configurational entropy.", "heat_capacity_j_per_g_k": {"100 K": 0.17, "150 K": 0.275, "200 K": 0.362, "250 K": 0.431, "300 K": 0.483, "400 K": 0.554, "500 K": 0.597, "600 K": 0.624}, "vibrational_entropy_at_300_k_j_per_k_and_mole_of_atoms": 16.2, "zero_point_energy_mev_per_atom": 81.2}, "vibrations": {"method": "Our sums over the same harmonic r²SCAN+rVV10 modes and Allen–Feldman diffusivities of our DFT code, with the cells pooled. A participation ratio is 1 where all atoms share a mode's energy equally.", "known_error": "They weren't checked against measurements. In four cells of various glasses, VASP's wavenumbers agreed within about 5 cm⁻¹ (root mean square). So small a cell describes the lowest band poorly, and overstates a localised mode's participation ratio.", "columns": ["per cent of the modes", "their mean diffusivity in mm²/s", "per cent of the conductivity at 300 K", "their mean participation ratio at Γ", "per cent of the infrared intensity at Γ, by the Born charges of every cell"], "by_wavenumber_per_cm": {"0 to 100": [4.8, 0.795, 13.9, 0.2, 0.6], "100 to 200": [15.2, 0.491, 26.0, 0.29, 4.2], "200 to 300": [15.4, 0.4, 19.9, 0.41, 9.5], "300 to 400": [14.3, 0.342, 14.2, 0.42, 16.4], "400 to 500": [13.7, 0.326, 11.2, 0.39, 18.1], "500 to 600": [11.6, 0.3, 7.4, 0.34, 15.8], "600 to 700": [8.1, 0.279, 3.9, 0.28, 10.2], "700 to 800": [6.2, 0.229, 2.0, 0.19, 8.9], "800 to 900": [5.0, 0.175, 0.9, 0.12, 6.7], "900 to 1000": [4.4, 0.159, 0.6, 0.09, 7.4], "1000 to 1100": [1.1, 0.099, 0.1, 0.03, 1.9], "1100 to 1200": [0.2, 0.02, 0.0, 0.02, 0.3]}}, "dielectric_response": {"method": "Perturbation theory in r²SCAN+rVV10 by our DFT code, on a shifted 2×2×2 mesh, with the ions' part from the harmonic modes at Γ. One soft mode can dominate that part in a cell, so these are medians over every cell.", "known_error": "These weren't themselves checked against measurements. In 356 oxide cells both constants were a median 2% above those of a method in VASP, whose static constant erred by about 25% against measured oxides. That one was 1.6 to 1.8 times too high for five of nine films with much La or Zr, and only 0.4 to 0.6 of the four highest measured constants, those of Nb₂O₅, SrTa₂O₆, LaLuO₃ and a bismuth borate.", "electronic_dielectric_constant": 4.85, "static_dielectric_constant": 18.6, "mean_born_charges_e": {"Al": 2.95, "Hf": 4.95, "N": -2.87, "O": -2.42, "Si": 3.39, "Zr": 4.82}}, "run_times": ["r²SCAN+rVV10 relaxation, perturbation theory with a field and Allen–Feldman sums in our DFT code, 6 runs (96 to 104 atoms): 423 to 678 s each on 16 vCPUs (AMD EPYC)."]}